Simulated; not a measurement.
{"material": "amorphous SiO₂/largely crystalline HfO₂ with an oxide layer of 75% V and 25% Zr", "family": "dipole layers between amorphous silica and largely crystalline hafnia", "design": {"dopant": "Zr", "codopant": "V", "share": 75}, "added_cations_1e14_per_cm2": {"V": 5.44, "Zr": 1.81}, "method": "Learned potentials made this structure. NEP89 quenched the two films, and PET-MAD relaxed them, and then, with every mass set to 25 u, melted the middle of the stack at 5000 K, held it at 3200 K for 4.5 ps, cooled it to 1400 K in 9 ps and then to 100 K, and relaxed it. r²SCAN at 500 eV (PAW, Γ point, dipole correction) then relaxed it for up to 12 steps, towards 0.12 eV/Å. Atoms tagged 0 stayed where the potentials put them, and those tagged 2 moved as one body. The undoped stacks' and crystalline oxides' values were calculated beforehand in the DFT code, with the same PAW files. A threshold shift is the vacuum step of a blank, which is the same stack with a layer of HfO₂, less this stack's.", "check_against_measurements": "This method missed its check: for six elements, differences between mean shifts were 0.32 V off, where 0.25 was allowed and predicting no change gives 0.44. That supports a large change's direction, and not its size. The other quantities are unchecked. No measured shift was compared for V. No measured shift was compared for Zr.", "limits": "There is no silicon channel, gate metal or fixed charge, and the layer was put at the interface by hand. The potentials have no explicit long-range electrostatics. PET-MAD's energies favour large dipoles more than r²SCAN's do, so it probably exaggerates differences between layers. The slab's free faces can set its gap. The melt's height is fixed by an assumed volume for each oxide, which the added thickness mostly repeats.", "note": "This is one small glass. Its step scatters from glass to glass by 0.6 to 1.2 V, depending on the layer, so only the mean of many is a prediction. A state's shares are as the DFT code divides it among the atoms, and another division would give other shares.", "zero_of_the_shifts": "The blank only adds HfO₂ to HfO₂, which should shift nothing, yet its vacuum step lies 0.26 ± 0.05 V from that of the stack with no layer, for an unknown cause. So the zero of these shifts is unsure by about that much, and those from the blank were mostly more negative than the measured ones. This layer's mean shift is negative from the blank and positive from the stack with no layer, so the calculation doesn't show which way it moves a threshold.", "threshold_shift_of_all_cells_V": {"mean": -0.141, "standard_error": 0.065, "cells": 125, "mean_from_the_stack_with_no_layer": 0.126}, "r2SCAN": {"vacuum_step_hafnia_less_silica_eV": -1.905, "slab_gap_eV": 2.464, "highest_filled_state_shares": {"Si": 0.0, "O": 0.95, "Hf": 0.04, "Zr": 0.0, "V": 0.01}, "lowest_empty_state_shares": {"Si": 0.02, "O": 0.29, "Hf": 0.0, "Zr": 0.01, "V": 0.68}, "threshold_shift_V": -0.497, "largest_force_left_eV_per_angstrom": 0.097, "dopants": {"V": {"effective_coordination_number": 3.87, "oxygen_bond_angstrom": 1.716, "share_of_its_oxygens_on_Si": 0.22, "share_of_its_oxygens_on_Hf": 0.48}, "Zr": {"effective_coordination_number": 4.9, "oxygen_bond_angstrom": 2.047, "share_of_its_oxygens_on_Si": 0.36, "share_of_its_oxygens_on_Hf": 0.36}}, "Si_O_Si_bridges": 43, "oxygens_on_one_Si": 10, "O_O_bonds": 0}, "structure_from_the_learned_potentials": {"cell_angstrom": [10.5, 10.5, 30.0], "elements": "Si O O O O O Si Si Si O O Si O O O O Si O Si O O Si Si O O O Si O O Si O O Si Si O Si O Si O O Si Si Si O O O O O Si O O O O O O O O O Si O O O Si O Si O Si O O O Si O Hf Hf Hf O O O O O O O O O O O O Hf Hf Hf O O Hf Hf Hf O Hf Hf O Hf Hf O O O O O Hf O O O Hf Hf O Hf O O O Hf O Hf O O O O O O O O Hf O O O O O O Hf Hf Hf O Hf O O O O O O Zr O O O O V O O V O O Zr O O V O O O O O O O V V V", "tags": "111000101110100101011000000101000111100011001001010100101011011010010101222211222112211111121122212121211122111121112212211112222212212122211122111111111111111111111111111", "positions_angstrom": [[9.233, 5.882, 11.455], [8.959, 5.453, 9.947], [4.293, 0.124, 9.984], [1.648, 9.165, 5.739], [3.771, 7.743, 5.361], [7.476, 1.032, 6.002], [3.96, 0.789, 11.453], [8.667, 5.42, 8.415], [0.371, 7.112, 15.051], [2.405, 0.586, 11.84], [6.369, 4.058, 10.696], [5.131, 8.196, 6.148], [0.219, 9.705, 12.672], [7.151, 5.95, 8.296], [3.136, 3.356, 7.305], [5.22, 5.784, 12.389], [9.757, 3.975, 6.393], [6.507, 3.678, 13.232], [4.71, 3.02, 7.277], [2.157, 4.112, 12.515], [1.732, 4.103, 9.685], [0.182, 9.459, 6.355], [2.316, 7.725, 6.058], [6.136, 0.165, 8.024], [9.752, 8.157, 6.018], [8.655, 4.036, 7.582], [6.038, 0.501, 6.465], [1.662, 8.865, 10.672], [9.465, 2.635, 5.588], [1.428, 4.735, 11.196], [4.958, 1.707, 6.339], [1.26, 6.576, 5.638], [10.224, 6.617, 6.203], [2.609, 7.649, 11.139], [1.382, 8.315, 15.461], [5.632, 2.689, 10.326], [9.645, 7.829, 14.228], [5.891, 5.716, 7.307], [1.317, 1.88, 8.606], [0.708, 3.971, 7.11], [5.885, 0.054, 9.592], [2.035, 4.582, 14.11], [0.189, 0.71, 8.765], [9.818, 6.382, 7.774], [8.151, 9.555, 12.71], [0.458, 9.828, 7.931], [9.933, 0.17, 5.639], [6.592, 1.357, 10.314], [9.016, 1.282, 6.356], [4.378, 2.357, 11.329], [6.062, 6.858, 6.132], [0.109, 0.426, 10.35], [9.345, 1.273, 7.976], [4.539, 5.926, 8.198], [3.798, 7.622, 10.04], [2.402, 7.455, 7.668], [9.581, 7.468, 11.661], [9.585, 5.311, 5.465], [1.107, 10.179, 11.406], [8.806, 4.32, 14.652], [4.741, 8.423, 7.719], [3.142, 7.853, 12.645], [9.514, 8.617, 12.826], [5.104, 2.772, 8.821], [6.469, 4.849, 12.112], [5.697, 9.625, 5.642], [1.774, 3.389, 8.175], [1.822, 6.277, 10.976], [5.662, 4.224, 6.707], [3.452, 5.274, 14.49], [3.788, 7.325, 8.475], [6.464, 9.258, 10.445], [4.419, 4.462, 24.199], [7.919, 9.715, 24.217], [6.169, 1.798, 23.102], [7.919, 0.683, 22.825], [6.32, 8.574, 17.684], [1.017, 0.838, 18.233], [6.171, 8.421, 24.586], [4.42, 3.21, 22.614], [7.923, 8.464, 22.632], [8.096, 0.306, 18.869], [4.473, 0.688, 19.34], [6.167, 5.61, 24.632], [6.166, 0.364, 24.638], [5.2, 0.25, 15.381], [0.75, 2.963, 19.706], [0.938, 0.943, 20.203], [4.351, 9.658, 20.651], [1.712, 2.725, 17.04], [2.072, 4.893, 17.298], [4.419, 0.682, 22.817], [4.238, 0.817, 17.287], [1.031, 8.171, 20.36], [4.419, 9.717, 24.214], [0.919, 0.684, 22.818], [0.919, 4.464, 24.204], [8.103, 6.428, 20.254], [4.421, 8.462, 22.63], [4.276, 2.71, 20.127], [7.918, 4.462, 24.202], [2.586, 6.952, 21.026], [2.669, 0.367, 24.635], [9.038, 4.635, 20.662], [6.194, 6.651, 20.984], [3.533, 2.649, 18.062], [2.671, 7.052, 23.111], [9.666, 3.17, 24.577], [9.804, 7.167, 21.078], [0.5, 5.839, 19.246], [4.362, 6.128, 20.112], [7.999, 2.948, 20.386], [9.672, 8.423, 24.588], [8.185, 10.019, 20.805], [7.657, 1.812, 14.824], [2.683, 1.824, 21.041], [7.92, 5.938, 22.819], [9.668, 1.801, 23.106], [9.368, 1.542, 20.964], [9.671, 7.054, 23.112], [2.671, 5.611, 24.632], [4.39, 8.11, 19.487], [3.006, 4.479, 20.403], [6.183, 2.171, 20.97], [2.287, 9.818, 20.632], [2.67, 3.171, 24.57], [0.914, 3.21, 22.62], [9.67, 0.366, 24.639], [2.669, 1.8, 23.1], [7.919, 3.211, 22.617], [9.789, 9.277, 17.43], [9.669, 5.611, 24.632], [0.921, 5.935, 22.818], [8.146, 8.411, 19.482], [0.92, 8.461, 22.63], [6.459, 4.685, 17.88], [0.919, 9.717, 24.213], [6.17, 7.053, 23.11], [6.168, 3.169, 24.571], [0.998, 4.53, 20.705], [4.828, 6.19, 18.063], [7.63, 3.256, 18.534], [4.42, 5.936, 22.813], [2.669, 8.423, 24.584], [5.996, 8.137, 13.012], [1.468, 8.284, 18.465], [4.366, 6.849, 13.827], [2.49, 0.938, 16.285], [10.293, 6.466, 16.441], [5.109, 0.089, 12.441], [6.394, 4.276, 15.937], [0.491, 5.299, 17.557], [6.19, 1.56, 17.238], [5.449, 4.367, 19.668], [6.718, 0.76, 15.855], [10.37, 3.752, 17.311], [0.995, 5.875, 14.204], [1.497, 9.571, 17.03], [7.763, 6.009, 18.383], [7.706, 9.922, 16.224], [8.233, 9.408, 17.928], [3.647, 9.336, 17.324], [10.241, 9.768, 20.513], [10.397, 4.804, 11.762], [7.851, 5.668, 12.246], [4.832, 7.523, 15.755], [6.267, 9.902, 21.078], [1.721, 3.365, 15.126], [4.845, 7.926, 17.42], [6.458, 9.452, 12.21], [7.416, 3.578, 14.718]]}, "structure_after_r2SCAN": {"cell_angstrom": [10.5, 10.5, 30.0], "elements": "Si O O O O O Si Si Si O O Si O O O O Si O Si O O Si Si O O O Si O O Si O O Si Si O Si O Si O O Si Si Si O O O O O Si O O O O O O O O O Si O O O Si O Si O Si O O O Si O Hf Hf Hf O O O O O O O O O O O O Hf Hf Hf O O Hf Hf Hf O Hf Hf O Hf Hf O O O O O Hf O O O Hf Hf O Hf O O O Hf O Hf O O O O O O O O Hf O O O O O O Hf Hf Hf O Hf O O O O O O Zr O O O O V O O V O O Zr O O V O O O O O O O V V V", "tags": "111000101110100101011000000101000111100011001001010100101011011010010101222211222112211111121122212121211122111121112212211112222212212122211122111111111111111111111111111", "positions_angstrom": [[9.262, 5.821, 11.453], [8.968, 5.431, 9.943], [4.308, 0.071, 9.976], [1.648, 9.165, 5.739], [3.771, 7.743, 5.361], [7.476, 1.032, 6.002], [3.986, 0.722, 11.452], [8.667, 5.42, 8.415], [0.443, 6.917, 15.019], [2.432, 0.51, 11.85], [6.422, 3.995, 10.677], [5.131, 8.196, 6.148], [0.212, 9.655, 12.673], [7.151, 5.95, 8.296], [3.136, 3.356, 7.305], [5.266, 5.585, 12.461], [9.757, 3.975, 6.393], [6.686, 3.48, 13.174], [4.71, 3.02, 7.277], [2.179, 3.976, 12.466], [1.754, 4.095, 9.669], [0.182, 9.459, 6.355], [2.316, 7.725, 6.058], [6.136, 0.165, 8.024], [9.752, 8.157, 6.018], [8.655, 4.036, 7.582], [6.038, 0.501, 6.465], [1.668, 8.795, 10.712], [9.465, 2.635, 5.588], [1.45, 4.672, 11.188], [4.958, 1.707, 6.339], [1.26, 6.576, 5.638], [10.224, 6.617, 6.203], [2.633, 7.586, 11.164], [1.513, 8.07, 15.423], [5.65, 2.643, 10.312], [9.734, 7.702, 14.231], [5.891, 5.716, 7.307], [1.317, 1.88, 8.606], [0.708, 3.971, 7.11], [5.901, 0.014, 9.585], [2.078, 4.402, 14.066], [0.189, 0.71, 8.765], [9.818, 6.382, 7.774], [8.15, 9.418, 12.767], [0.458, 9.828, 7.931], [9.933, 0.17, 5.639], [6.609, 1.315, 10.3], [9.016, 1.282, 6.356], [4.415, 2.289, 11.336], [6.062, 6.858, 6.132], [0.143, 0.388, 10.349], [9.345, 1.273, 7.976], [4.539, 5.926, 8.198], [3.803, 7.59, 10.046], [2.402, 7.455, 7.668], [9.616, 7.402, 11.669], [9.585, 5.311, 5.465], [1.117, 10.125, 11.413], [8.999, 4.148, 14.528], [4.741, 8.423, 7.719], [3.182, 7.751, 12.668], [9.548, 8.526, 12.85], [5.104, 2.772, 8.821], [6.547, 4.715, 12.123], [5.697, 9.625, 5.642], [1.774, 3.389, 8.175], [1.852, 6.213, 11.016], [5.662, 4.224, 6.707], [3.474, 5.114, 14.479], [3.788, 7.325, 8.475], [6.508, 9.215, 10.413], [4.569, 4.194, 24.133], [8.069, 9.446, 24.151], [6.318, 1.53, 23.036], [8.069, 0.414, 22.759], [6.474, 8.336, 17.648], [1.169, 0.587, 18.193], [6.32, 8.152, 24.521], [4.57, 2.941, 22.548], [8.072, 8.196, 22.566], [8.226, 0.056, 18.814], [4.622, 0.441, 19.252], [6.316, 5.341, 24.566], [6.315, 0.095, 24.572], [5.346, 0.06, 15.306], [0.896, 2.719, 19.685], [1.081, 0.692, 20.156], [4.494, 9.433, 20.588], [1.84, 2.487, 16.957], [2.185, 4.658, 17.218], [4.569, 0.414, 22.751], [4.371, 0.582, 17.195], [1.174, 7.925, 20.303], [4.568, 9.448, 24.148], [1.068, 0.415, 22.752], [1.068, 4.195, 24.139], [8.252, 6.187, 20.196], [4.571, 8.193, 22.565], [4.422, 2.455, 20.046], [8.067, 4.194, 24.137], [2.715, 6.676, 20.96], [2.819, 0.098, 24.569], [9.149, 4.382, 20.596], [6.339, 6.379, 20.919], [3.659, 2.409, 17.972], [2.82, 6.784, 23.046], [9.815, 2.902, 24.512], [9.969, 6.894, 21.014], [0.632, 5.566, 19.179], [4.508, 5.875, 20.057], [8.149, 2.691, 20.315], [9.822, 8.154, 24.522], [8.321, 9.77, 20.741], [7.862, 1.637, 14.836], [2.85, 1.558, 20.974], [8.069, 5.669, 22.753], [9.818, 1.532, 23.04], [9.514, 1.288, 20.901], [9.82, 6.785, 23.047], [2.82, 5.342, 24.566], [4.52, 7.868, 19.437], [3.156, 4.221, 20.345], [6.332, 1.912, 20.899], [2.429, 9.563, 20.592], [2.82, 2.902, 24.504], [1.064, 2.942, 22.555], [9.82, 0.097, 24.573], [2.819, 1.531, 23.035], [8.068, 2.942, 22.551], [9.929, 9.026, 17.378], [9.818, 5.342, 24.567], [1.07, 5.667, 22.752], [8.297, 8.159, 19.435], [1.069, 8.192, 22.565], [6.618, 4.448, 17.817], [1.069, 9.449, 24.147], [6.319, 6.784, 23.045], [6.318, 2.9, 24.506], [1.158, 4.296, 20.659], [4.978, 5.96, 18.01], [7.781, 3.023, 18.464], [4.57, 5.667, 22.748], [2.819, 8.155, 24.519], [5.976, 7.994, 12.889], [1.619, 8.023, 18.405], [4.39, 6.697, 13.834], [2.61, 0.699, 16.206], [10.387, 6.241, 16.407], [5.139, -0.013, 12.417], [6.614, 4.114, 15.863], [0.601, 5.049, 17.496], [6.32, 1.337, 17.192], [5.576, 4.111, 19.584], [6.866, 0.57, 15.801], [10.5, 3.487, 17.27], [1.023, 5.678, 14.153], [1.632, 9.328, 16.992], [7.914, 5.76, 18.331], [7.845, 9.73, 16.192], [8.366, 9.155, 17.868], [3.791, 9.111, 17.279], [10.38, 9.512, 20.45], [10.416, 4.728, 11.736], [7.887, 5.601, 12.257], [4.957, 7.312, 15.731], [6.408, 9.637, 21.043], [1.801, 3.146, 15.051], [4.986, 7.696, 17.402], [6.477, 9.342, 12.182], [7.617, 3.393, 14.645]]}, "run_times": ["melt and quench of 2 cells with the learned potential PET-MAD, 64 runs (171 atoms): 2,370 to 6,006 s each on 4 vCPUs (AMD EPYC, Intel Xeon).", "r²SCAN relaxation, 128 runs (171 atoms): 114 to 1,258 s each on 16 vCPUs (AMD EPYC, Intel Xeon).", "HSE06 single point, 3 runs (171 atoms): 1,173 to 1,382 s each on 16 vCPUs (Intel Xeon)."]}